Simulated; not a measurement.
{"formula": "BaSrTa2O7", "space_group": "Immm", "property": "infrared spectrum", "method": {"name": "r²SCAN, from the harmonic vibrations at Γ and the Born charges", "program": "dft", "known_error": "In our tests of r²SCAN on 200 measured infrared and Raman lines of 41 crystals, half of the frequencies were within 1.6% and nine in ten within 7%, soft ones worst, but no intensity was compared with a measurement."}, "notes": ["By symmetry, the optical modes are 10Ag + 4B1g + 6B2g + 10B3g, seen in Raman spectra alone; 11B1u + 11B2u + 8B3u, seen in infrared spectra alone; and 3Au, seen in neither.", "The lines are at their harmonic, transverse frequencies. Stability away from Γ wasn't calculated. Intensities are areas, averaged over directions and for a mole of the formula as it's written. A relative one has the largest as 100, and is null where symmetry forbids the line. Brackets give the direction of the field that is absorbed. Only the main shares of the kinetic energy are given. A line with no motion named may still stretch bonds.", "The values leave out spin–orbit coupling.", "The remaining notes are on the crystal's structure and ground state.", "The gap in r²SCAN is typically 20 to 30% too narrow, by our tests."], "caution": "Some of these results are doubtful; see the notes after them.", "values": {"infrared_active_lines": 30, "strongest_line_cm-1": 176, "its_intensity_km_per_mol": 2697, "total_intensity_km_per_mol": 15532, "highest_polar_longitudinal_frequency_cm-1": 865, "lines": [{"frequency_cm-1": 61, "symmetry": "B2g", "relative_intensity": null, "raman_active": true, "kinetic_energy": "Ta 85%"}, {"frequency_cm-1": 66, "symmetry": "Au", "relative_intensity": null, "raman_active": false, "kinetic_energy": "Ta 99%"}, {"frequency_cm-1": 66, "symmetry": "B1g", "relative_intensity": null, "raman_active": true, "kinetic_energy": "Ta 99%"}, {"frequency_cm-1": 71, "symmetry": "B3u (∥ a)", "relative_intensity": 7, "raman_active": false, "kinetic_energy": "Ba 68%, Ta 25%"}, {"frequency_cm-1": 75, "symmetry": "Ag", "relative_intensity": null, "raman_active": true, "kinetic_energy": "Ba 95%"}, {"frequency_cm-1": 76, "symmetry": "B3g", "relative_intensity": null, "raman_active": true, "kinetic_energy": "Ta 92%"}, {"frequency_cm-1": 80, "symmetry": "B2u (∥ b)", "relative_intensity": 3, "raman_active": false, "kinetic_energy": "Ba 61%, Sr 19%, Ta 16%"}, {"frequency_cm-1": 91, "symmetry": "B1u (∥ c)", "relative_intensity": 11, "raman_active": false, "kinetic_energy": "Ba 52%, Sr 23%"}, {"frequency_cm-1": 91, "symmetry": "B2g", "relative_intensity": null, "raman_active": true, "kinetic_energy": "Ba 85%"}, {"frequency_cm-1": 92, "symmetry": "B3g", "relative_intensity": null, "raman_active": true, "kinetic_energy": "Ta 58%, Ba 38%"}, {"frequency_cm-1": 104, "symmetry": "B1u (∥ c)", "relative_intensity": 2, "raman_active": false, "kinetic_energy": "Sr 68%, Ba 23%"}, {"frequency_cm-1": 108, "symmetry": "B2u (∥ b)", "relative_intensity": 4, "raman_active": false, "kinetic_energy": "Sr 40%, Ta 36%"}, {"frequency_cm-1": 117, "symmetry": "B3u (∥ a)", "relative_intensity": 14, "raman_active": false, "kinetic_energy": "Sr 80%, O 17%"}, {"frequency_cm-1": 127, "symmetry": "B3u (∥ a)", "relative_intensity": 31, "raman_active": false, "kinetic_energy": "Sr 60%, Ta 20%, O 16%"}, {"frequency_cm-1": 133, "symmetry": "B2u (∥ b)", "relative_intensity": 2, "raman_active": false, "kinetic_energy": "Sr 64%, Ta 34%"}, {"frequency_cm-1": 136, "symmetry": "B3g", "relative_intensity": null, "raman_active": true, "kinetic_energy": "Ba 54%, Ta 26%, O 21%"}, {"frequency_cm-1": 137, "symmetry": "Ag", "relative_intensity": null, "raman_active": true, "kinetic_energy": "Ta 81%, O 19%"}, {"frequency_cm-1": 164, "symmetry": "B1u (∥ c)", "relative_intensity": 0, "raman_active": false, "kinetic_energy": "Sr 71%, Ta 24%"}, {"frequency_cm-1": 167, "symmetry": "B3u (∥ a)", "relative_intensity": 83, "raman_active": false, "kinetic_energy": "O 59%, Sr 36%"}, {"frequency_cm-1": 176, "symmetry": "B2u (∥ b)", "relative_intensity": 100, "raman_active": false, "kinetic_energy": "O 63%, Sr 27%"}, {"frequency_cm-1": 186, "symmetry": "B2g", "relative_intensity": null, "raman_active": true, "kinetic_energy": "O 99%"}, {"frequency_cm-1": 189, "symmetry": "Ag", "relative_intensity": null, "raman_active": true, "kinetic_energy": "O 66%, Ta 34%"}, {"frequency_cm-1": 191, "symmetry": "B2u (∥ b)", "relative_intensity": 31, "raman_active": false, "kinetic_energy": "O 36%, Sr 31%, Ta 31%"}, {"frequency_cm-1": 209, "symmetry": "B1u (∥ c)", "relative_intensity": 0, "raman_active": false, "kinetic_energy": "Ta 44%, O 38%, Sr 18%"}, {"frequency_cm-1": 209, "symmetry": "Ag", "relative_intensity": null, "raman_active": true, "kinetic_energy": "O 60%, Ta 36%"}, {"frequency_cm-1": 211, "symmetry": "B3g", "relative_intensity": null, "raman_active": true, "kinetic_energy": "O 91%"}, {"frequency_cm-1": 240, "symmetry": "B1g", "relative_intensity": null, "raman_active": true, "kinetic_energy": "O 99%"}, {"frequency_cm-1": 242, "symmetry": "B1u (∥ c)", "relative_intensity": 0, "raman_active": false, "kinetic_energy": "O 92%"}, {"frequency_cm-1": 245, "symmetry": "B3u (∥ a)", "relative_intensity": 11, "raman_active": false, "kinetic_energy": "O 92%"}, {"frequency_cm-1": 246, "symmetry": "B2u (∥ b)", "relative_intensity": 2, "raman_active": false, "kinetic_energy": "O 96%"}, {"frequency_cm-1": 258, "symmetry": "Au", "relative_intensity": null, "raman_active": false, "kinetic_energy": "O 100%"}, {"frequency_cm-1": 279, "symmetry": "B3g", "relative_intensity": null, "raman_active": true, "kinetic_energy": "O 98%"}, {"frequency_cm-1": 284, "symmetry": "B2g", "relative_intensity": null, "raman_active": true, "kinetic_energy": "O 98%"}, {"frequency_cm-1": 288, "symmetry": "Ag", "relative_intensity": null, "raman_active": true, "kinetic_energy": "O 98%"}, {"frequency_cm-1": 302, "symmetry": "B1u (∥ c)", "relative_intensity": 0, "raman_active": false, "kinetic_energy": "O 97%"}, {"frequency_cm-1": 303, "symmetry": "B3g", "relative_intensity": null, "raman_active": true, "kinetic_energy": "O 85%"}, {"frequency_cm-1": 315, "symmetry": "B2u (∥ b)", "relative_intensity": 0, "raman_active": false, "kinetic_energy": "O 97%"}, {"frequency_cm-1": 318, "symmetry": "Ag", "relative_intensity": null, "raman_active": true, "kinetic_energy": "O 93%"}, {"frequency_cm-1": 323, "symmetry": "B3u (∥ a)", "relative_intensity": 3, "raman_active": false, "kinetic_energy": "O 98%"}, {"frequency_cm-1": 329, "symmetry": "B1u (∥ c)", "relative_intensity": 29, "raman_active": false, "kinetic_energy": "O 76%, Ta 19%"}, {"frequency_cm-1": 337, "symmetry": "B1g", "relative_intensity": null, "raman_active": true, "kinetic_energy": "O 100%"}, {"frequency_cm-1": 340, "symmetry": "B2g", "relative_intensity": null, "raman_active": true, "kinetic_energy": "O 100%"}, {"frequency_cm-1": 342, "symmetry": "B3u (∥ a)", "relative_intensity": 1, "raman_active": false, "kinetic_energy": "O 98%"}, {"frequency_cm-1": 359, "symmetry": "B2u (∥ b)", "relative_intensity": 0, "raman_active": false, "kinetic_energy": "O 84%"}, {"frequency_cm-1": 372, "symmetry": "B1u (∥ c)", "relative_intensity": 31, "raman_active": false, "kinetic_energy": "O 68%, Ta 30%"}, {"frequency_cm-1": 405, "symmetry": "Ag", "relative_intensity": null, "raman_active": true, "kinetic_energy": "O 84%, Ta 16%"}, {"frequency_cm-1": 431, "symmetry": "Ag", "relative_intensity": null, "raman_active": true, "kinetic_energy": "O 89%"}, {"frequency_cm-1": 444, "symmetry": "B1u (∥ c)", "relative_intensity": 0, "raman_active": false, "kinetic_energy": "O 96%"}, {"frequency_cm-1": 483, "symmetry": "Ag", "relative_intensity": null, "raman_active": true, "kinetic_energy": "O 94%"}, {"frequency_cm-1": 506, "symmetry": "B3g", "relative_intensity": null, "raman_active": true, "kinetic_energy": "O 100%", "motion": "stretches Ta–O"}, {"frequency_cm-1": 515, "symmetry": "Au", "relative_intensity": null, "raman_active": false, "kinetic_energy": "O 100%", "motion": "stretches Ta–O"}, {"frequency_cm-1": 542, "symmetry": "B1g", "relative_intensity": null, "raman_active": true, "kinetic_energy": "O 100%", "motion": "stretches Ta–O"}, {"frequency_cm-1": 546, "symmetry": "B2g", "relative_intensity": null, "raman_active": true, "kinetic_energy": "O 100%", "motion": "stretches Ta–O"}, {"frequency_cm-1": 548, "symmetry": "B1u (∥ c)", "relative_intensity": 65, "raman_active": false, "kinetic_energy": "O 97%", "motion": "stretches Ta–O"}, {"frequency_cm-1": 562, "symmetry": "B3g", "relative_intensity": null, "raman_active": true, "kinetic_energy": "O 100%", "motion": "stretches Ta–O"}, {"frequency_cm-1": 565, "symmetry": "B3u (∥ a)", "relative_intensity": 61, "raman_active": false, "kinetic_energy": "O 100%", "motion": "stretches Ta–O"}, {"frequency_cm-1": 575, "symmetry": "B2u (∥ b)", "relative_intensity": 70, "raman_active": false, "kinetic_energy": "O 100%", "motion": "stretches Ta–O"}, {"frequency_cm-1": 654, "symmetry": "B2u (∥ b)", "relative_intensity": 4, "raman_active": false, "kinetic_energy": "O 94%", "motion": "stretches Ta–O"}, {"frequency_cm-1": 691, "symmetry": "B3g", "relative_intensity": null, "raman_active": true, "kinetic_energy": "O 95%", "motion": "stretches Ta–O"}, {"frequency_cm-1": 776, "symmetry": "B1u (∥ c)", "relative_intensity": 10, "raman_active": false, "kinetic_energy": "O 98%", "motion": "stretches Ta–O"}, {"frequency_cm-1": 813, "symmetry": "Ag", "relative_intensity": null, "raman_active": true, "kinetic_energy": "O 93%", "motion": "stretches Ta–O"}, {"frequency_cm-1": 863, "symmetry": "B3g", "relative_intensity": null, "raman_active": true, "kinetic_energy": "O 100%", "motion": "stretches Ta–O"}, {"frequency_cm-1": 864, "symmetry": "B2u (∥ b)", "relative_intensity": 0, "raman_active": false, "kinetic_energy": "O 99%", "motion": "stretches Ta–O"}]}, "structure": {"cell": {"a": 3.993, "b": 7.838, "c": 20.294}, "sites": [["Ba", "4i", 0, 0, 0.2378], ["Sr", "2a", 0, 0, 0], ["Sr", "2d", 0.5, 0, 0.5], ["Ta", "8l", 0, 0.2519, 0.3972], ["O", "4h", 0, 0.2129, 0.5], ["O", "4i", 0, 0, 0.3877], ["O", "4j", 0.5, 0, 0.0795], ["O", "8l", 0, 0.2464, 0.0924], ["O", "8l", 0, 0.2964, 0.3072]], "relaxed_in": "r²SCAN", "starting_structure": "a measured one from the Crystallography Open Database"}, "ground_state": {"method": "r²SCAN", "program": "dft", "energy_above_hull_meV_per_atom": 0, "magnetic_order": "none"}, "notes_on_the_results": {"notes": ["The second strongest line, at 167 cm⁻¹, is 83% as strong as the strongest, so a small error could make them change places.", "The Born charges, as means over directions and each element's atoms, are 2.84 for Ba, 2.42 for Sr, 7.17 for Ta and −2.80 for O."]}, "run_times": {"this_property": ["r²SCAN DFPT Γ-point phonons, permittivity and Born charges with their ground state (22 atoms, 36 k-points, 36-point k-mesh for the density and further k-points of its own for the field's response): 45 s on 16 vCPUs (AMD EPYC)."]}}